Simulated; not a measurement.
{"material": "amorphous Al₈₁Hf₁₄Zr₅ oxide", "family": "amorphous high-κ oxides", "design": {"base": "Al", "second": "Hf", "second_percent": 14, "third": "Zr", "third_percent": 5, "fourth": null, "fourth_percent": 0, "nitrogen": 0}, "nominal_atomic_percent": {"Al": 31.21, "Hf": 5.39, "O": 61.46, "Zr": 1.93}, "method": "One cell of this glass, which learned potentials quenched from the melt and DFT then relaxed. One cell's values scatter about the glass's. Springs kept the hot anions from pairing. So fast a quench leaves more disorder than a real glass has, and the composition may really crystallise or unmix. VASP then calculated the cells in r²SCAN+rVV10 at one k-point, without spin. A cell counts as relaxed if no force is over 0.15 eV/Å. A learned potential proposes how the ions follow a strain or a field, and directions in which it slides are pinned. That can leave one cell's modulus a fifth too high. The moduli are Voigt's averages, an upper bound. Neighbours are counted within 1.32 times the cation's usual distance to its three nearest anions, and their means are over the cations. The mean bond length averages each kind of bond's median. The formation energy is from the elements' crystals and molecules, whose runs had their own cutoff and k-meshes, with no correction. The electrons' responses are plain r²SCAN's. The spectrum is of independent electrons on a finer mesh, with the empty bands raised by HSE06's shift. Tauc's line is fitted where α is 30,000 to 200,000 per cm, and no gap is given where it ends well below the cells' lowest transitions. The index is at 633 nm, from ε∞ in a finite field, with that spectrum's dispersion.", "check_against_measurements": {"summary": "Against measurements on dense films and bulk glasses of oxides and oxynitrides, this method's mean error, and its root-mean-square error in a change, were: density 1% low and 5% (45 cases); Young's modulus 18% low and 21% (29 cases); index 1% high and 3% (34 cases); dielectric constant κ 3% low and 37% (76 cases); Tauc gap 13% low and 23% (31 cases, and 1 with no value). Over amorphous materials of all sorts, they were 1% high and 2% for 50 bond lengths, and 1% high and 13% for 53 coordination numbers. No formation energy or thermal conductivity was compared.", "properties": {"density": {"bar": "met", "least_change_taken_as_resolved": "12%"}, "Young's modulus": {"bar": "missed, with an error in a change of 21% (23% among films), against a bar of 11% and 64% for predicting no change", "least_change_taken_as_resolved": "26%"}, "refractive index": {"bar": "missed, with an error in a change of 4.1% among films, against a bar of 3.5% and 19% for predicting no change", "least_change_taken_as_resolved": "7%"}, "dielectric constant κ": {"bar": "missed, with an error in a change of 37% (45% among films), against a bar of 15% and 90% for predicting no change", "least_change_taken_as_resolved": "57%"}, "Tauc gap": {"bar": "missed, with an error in a change of 23%, against a bar of 9% and 39% for predicting no change", "least_change_taken_as_resolved": "26%"}, "mean bond length": {"bar": "missed, with an error in a change of 2.7% among films, against a bar of 2% and 22% for predicting no change", "least_change_taken_as_resolved": "4%"}, "mean coordination number": {"bar": "missed, with an error in a change of 13% (15% among films), against a bar of 10% and 69% for predicting no change", "least_change_taken_as_resolved": "17%"}}}, "atoms_in_the_cell": {"Al": 30, "Hf": 6, "O": 61, "Zr": 2}, "density_g_per_cm3": 4.711, "youngs_modulus_gpa": 167.978, "mean_coordination": 5.0, "mean_bond_length_angstrom": 1.892, "formation_energy_ev_per_atom": -3.328, "static_dielectric_constant": 11.304, "refractive_index": 1.811, "tauc_gap_ev": 5.382, "bulk_modulus_gpa": 125.757, "shear_modulus_gpa": 65.751, "electronic_dielectric_constant": 3.216, "hse06_gap_between_levels_at_gamma_ev": 5.121, "failures": [], "structure_from_the_learned_potential": {"cubic_cell_side_angstrom": 10.246, "positions_angstrom": {"Al": [[5.356, 9.085, 4.872], [10.072, 9.156, 5.933], [0.542, 5.749, 10.18], [5.37, 8.652, 8.236], [6.854, 3.018, 6.573], [3.103, 0.621, 10.227], [2.85, 9.493, 6.788], [1.049, 8.542, 9.108], [0.798, 4.58, 7.436], [3.893, 4.932, 5.397], [3.476, 0.477, 3.292], [7.933, 6.13, 1.222], [8.889, 6.19, 5.906], [5.41, 6.529, 3.073], [9.104, 2.715, 2.596], [3.938, 5.047, 8.199], [3.045, 3.567, 0.135], [7.04, 4.339, 3.909], [1.91, 6.892, 6.745], [6.081, 1.096, 8.782], [5.085, 9.292, 1.092], [9.952, 1.782, 7.031], [3.917, 2.109, 7.463], [0.168, 0.609, 3.774], [6.298, 3.457, 0.861], [2.492, 7.77, 4.317], [8.053, 8.197, 4.202], [3.831, 4.054, 2.878], [6.633, 5.689, 7.201], [7.809, 9.026, 0.935]], "Hf": [[2.083, 2.442, 4.906], [0.166, 8.372, 2.079], [0.276, 1.072, 0.315], [8.455, 3.381, 9.143], [3.514, 6.854, 0.676], [6.78, 1.147, 3.56]], "O": [[8.432, 6.027, 7.635], [0.779, 0.013, 2.075], [6.86, 5.651, 2.556], [2.146, 2.087, 0.416], [4.442, 8.674, 9.786], [7.623, 7.483, 0.041], [3.755, 8.812, 3.876], [0.831, 3.085, 6.558], [8.63, 8.017, 6.037], [3.826, 5.839, 2.401], [7.153, 9.719, 4.633], [6.166, 7.535, 4.347], [3.45, 2.355, 3.305], [8.456, 2.661, 7.132], [3.588, 3.405, 8.71], [6.956, 2.914, 2.397], [9.386, 9.489, 0.3], [4.521, 3.59, 1.175], [8.858, 4.203, 3.476], [3.577, 3.298, 6.073], [10.241, 4.451, 9.006], [6.87, 2.716, 4.845], [5.126, 7.711, 1.748], [4.603, 9.101, 6.615], [0.414, 5.848, 6.197], [1.644, 7.781, 0.557], [2.704, 0.981, 6.784], [8.758, 1.06, 3.09], [2.403, 8.155, 7.96], [6.774, 9.727, 8.686], [4.995, 0.524, 4.198], [6.403, 7.35, 7.776], [4.469, 5.872, 9.59], [5.696, 1.823, 7.199], [1.592, 8.52, 5.731], [9.219, 6.545, 4.173], [4.331, 0.973, 9.052], [2.273, 5.483, 7.782], [1.977, 0.52, 4.237], [10.077, 9.124, 7.762], [9.89, 9.081, 4.052], [5.104, 4.704, 4.079], [4.893, 5.4, 6.8], [9.849, 1.667, 8.786], [0.483, 2.528, 3.525], [10.071, 0.682, 5.697], [1.675, 10.132, 9.571], [7.393, 5.167, 5.568], [2.318, 4.457, 4.085], [10.235, 7.081, 9.139], [3.068, 6.54, 5.422], [8.329, 8.102, 2.356], [9.438, 2.703, 0.871], [3.764, 0.108, 1.547], [1.388, 7.124, 3.148], [7.521, 4.654, 0.268], [6.829, 2.219, 9.895], [2.105, 5.053, 0.48], [9.806, 5.964, 1.458], [6.564, 10.125, 1.5], [6.74, 4.113, 8.011]], "Zr": [[8.408, 7.921, 8.352], [0.323, 5.29, 3.467]]}}, "structure_relaxed_by_dft": {"cubic_cell_side_angstrom": 10.232, "positions_angstrom": {"Al": [[5.358, 9.081, 4.869], [10.059, 9.139, 5.916], [0.541, 5.738, 10.175], [5.362, 8.631, 8.224], [6.837, 3.019, 6.559], [3.085, 0.629, 10.219], [2.842, 9.478, 6.768], [1.054, 8.535, 9.092], [0.793, 4.571, 7.429], [3.888, 4.923, 5.386], [3.474, 0.477, 3.289], [7.919, 6.131, 1.226], [8.869, 6.178, 5.893], [5.399, 6.517, 3.073], [9.078, 2.714, 2.601], [3.941, 5.035, 8.18], [3.046, 3.566, 0.134], [7.026, 4.332, 3.903], [1.904, 6.882, 6.73], [6.075, 1.094, 8.78], [5.069, 9.275, 1.091], [9.93, 1.776, 7.021], [3.915, 2.101, 7.455], [0.173, 0.61, 3.763], [6.297, 3.461, 0.856], [2.497, 7.75, 4.295], [8.041, 8.175, 4.192], [3.825, 4.045, 2.873], [6.621, 5.681, 7.193], [7.791, 9.019, 0.925]], "Hf": [[2.073, 2.43, 4.909], [0.157, 8.362, 2.069], [0.265, 1.082, 0.325], [8.438, 3.389, 9.116], [3.519, 6.847, 0.666], [6.768, 1.14, 3.544]], "O": [[8.424, 5.998, 7.631], [0.79, 0.016, 2.071], [6.85, 5.642, 2.555], [2.135, 2.097, 0.419], [4.433, 8.648, 9.771], [7.614, 7.473, 0.037], [3.759, 8.799, 3.866], [0.827, 3.077, 6.552], [8.621, 8.002, 6.032], [3.812, 5.836, 2.404], [7.151, 9.706, 4.628], [6.155, 7.526, 4.344], [3.441, 2.349, 3.293], [8.445, 2.676, 7.112], [3.586, 3.398, 8.695], [6.968, 2.916, 2.39], [9.377, 9.475, 0.305], [4.523, 3.588, 1.175], [8.849, 4.192, 3.505], [3.576, 3.292, 6.065], [0.003, 4.444, 9.004], [6.85, 2.713, 4.835], [5.132, 7.693, 1.742], [4.597, 9.089, 6.608], [0.414, 5.831, 6.175], [1.645, 7.779, 0.56], [2.696, 0.981, 6.779], [8.747, 1.048, 3.079], [2.402, 8.141, 7.943], [6.766, 9.708, 8.688], [4.99, 0.532, 4.207], [6.401, 7.342, 7.753], [4.477, 5.855, 9.573], [5.694, 1.815, 7.194], [1.589, 8.496, 5.714], [9.192, 6.55, 4.16], [4.325, 0.975, 9.052], [2.274, 5.47, 7.761], [1.981, 0.508, 4.239], [10.069, 9.114, 7.746], [9.88, 9.065, 4.039], [5.098, 4.691, 4.068], [4.888, 5.398, 6.781], [9.81, 1.66, 8.775], [0.478, 2.514, 3.53], [10.054, 0.681, 5.684], [1.663, 10.125, 9.559], [7.377, 5.157, 5.561], [2.305, 4.442, 4.079], [10.231, 7.068, 9.128], [3.059, 6.523, 5.406], [8.304, 8.09, 2.347], [9.432, 2.719, 0.879], [3.748, 0.103, 1.544], [1.379, 7.105, 3.139], [7.514, 4.659, 0.268], [6.833, 2.217, 9.886], [2.11, 5.056, 0.472], [9.787, 5.963, 1.461], [6.544, 10.116, 1.503], [6.71, 4.107, 8.006]], "Zr": [[8.406, 7.904, 8.339], [0.327, 5.284, 3.474]]}}, "run_times": ["melt and quench on the learned potential PET-MAD-S 1.6 (with VASP's single points, to correct its pressure), 6 runs (96 to 104 atoms): 2,673 to 6,581 s each on 4 vCPUs (AMD EPYC, Intel Xeon).", "r²SCAN+rVV10 relaxation in VASP, 6 runs (96 to 104 atoms): 238 to 463 s each on 16 vCPUs (AMD EPYC, Intel Xeon).", "r²SCAN response to a field in VASP, 4 runs (96 to 101 atoms): 1,015 to 1,148 s each on 16 vCPUs (AMD EPYC).", "r²SCAN+rVV10 force constants in VASP, 4 runs (96 to 101 atoms): 435 to 530 s each on 16 vCPUs (AMD EPYC, Intel Xeon).", "r²SCAN+rVV10 elastic constants in VASP, 6 runs (96 to 104 atoms): 572 to 1,373 s each on 16 vCPUs (AMD EPYC, Intel Xeon).", "HSE06 levels in VASP, 4 runs (96 to 101 atoms): 77 to 168 s each on 16 vCPUs (AMD EPYC).", "r²SCAN optical spectrum in VASP, 4 runs (96 to 101 atoms): 394 to 507 s each on 16 vCPUs (AMD EPYC)."]}